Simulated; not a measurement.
{"material": "amorphous Zn₄₆Sn₃₅Mg₁₉ oxide", "family": "amorphous oxide semiconductors", "design": {"base": "Zn", "second": "Sn", "second_percent": 35, "third": "Mg", "third_percent": 19, "fourth": null, "fourth_percent": 0}, "nominal_atomic_percent": {"Mg": 8.09, "O": 57.45, "Sn": 14.89, "Zn": 19.57}, "method": "One cell of this glass, which learned potentials quenched from the melt and DFT then relaxed. One cell's values scatter about the glass's. Springs kept the hot anions from pairing. So fast a quench leaves more disorder than a real glass has, and the composition may really crystallise or unmix. VASP then calculated the cells in r²SCAN+rVV10 at one k-point, without spin. A cell counts as relaxed if no force is over 0.15 eV/Å. A learned potential proposes how the ions follow a strain or a field, and directions in which it slides are pinned. That can leave one cell's modulus a fifth too high. The moduli are Voigt's averages, an upper bound. Neighbours are counted within 1.32 times the cation's usual distance to its three nearest anions, and their means are over the cations. The mean bond length averages each kind of bond's median. The formation energy is from the elements' crystals and molecules, whose runs had their own cutoff and k-meshes, with no correction. The electrons' responses are plain r²SCAN's. The spectrum is of independent electrons on a finer mesh, with the empty bands raised by HSE06's shift. Tauc's line is fitted where α is 30,000 to 200,000 per cm, and no gap is given where it ends well below the cells' lowest transitions. The index is at 633 nm, from ε∞ in a finite field, with that spectrum's dispersion.", "check_against_measurements": {"summary": "Against measurements on dense films and bulk glasses of oxides and oxynitrides, this method's mean error, and its root-mean-square error in a change, were: density 1% low and 5% (45 cases); Young's modulus 18% low and 21% (29 cases); index 1% high and 3% (34 cases); dielectric constant κ 3% low and 37% (76 cases); Tauc gap 13% low and 23% (31 cases, and 1 with no value). Over amorphous materials of all sorts, they were 1% high and 2% for 50 bond lengths, and 1% high and 13% for 53 coordination numbers. No formation energy or thermal conductivity was compared.", "properties": {"density": {"bar": "met", "least_change_taken_as_resolved": "12%"}, "Young's modulus": {"bar": "missed, with an error in a change of 21% (23% among films), against a bar of 11% and 64% for predicting no change", "least_change_taken_as_resolved": "26%"}, "refractive index": {"bar": "missed, with an error in a change of 4.1% among films, against a bar of 3.5% and 19% for predicting no change", "least_change_taken_as_resolved": "7%"}, "dielectric constant κ": {"bar": "missed, with an error in a change of 37% (45% among films), against a bar of 15% and 90% for predicting no change", "least_change_taken_as_resolved": "57%"}, "mean bond length": {"bar": "missed, with an error in a change of 2.7% among films, against a bar of 2% and 22% for predicting no change", "least_change_taken_as_resolved": "4%"}, "mean coordination number": {"bar": "missed, with an error in a change of 13% (15% among films), against a bar of 10% and 69% for predicting no change", "least_change_taken_as_resolved": "17%"}}}, "atoms_in_the_cell": {"Mg": 8, "O": 58, "Sn": 15, "Zn": 20}, "density_g_per_cm3": 5.441, "youngs_modulus_gpa": 80.773, "mean_coordination": 4.674, "mean_bond_length_angstrom": 2.01, "formation_energy_ev_per_atom": -1.831, "bulk_modulus_gpa": 66.63, "shear_modulus_gpa": 31.115, "failures": [], "structure_from_the_learned_potential": {"cubic_cell_side_angstrom": 10.837, "positions_angstrom": {"Mg": [[10.443, 9.622, 5.094], [6.15, 3.855, 2.929], [5.446, 8.952, 4.13], [6.907, 6.87, 2.763], [4.532, 0.624, 2.598], [7.777, 8.461, 6.03], [2.369, 4.769, 9.907], [1.597, 5.255, 3.19]], "O": [[4.724, 2.304, 6.554], [4.052, 7.914, 5.114], [8.568, 10.4, 8.263], [2.159, 2.171, 5.39], [3.635, 9.808, 3.243], [10.783, 1.404, 2.109], [10.556, 5.09, 4.318], [6.218, 1.217, 8.571], [10.231, 8.627, 9.653], [4.159, 2.342, 10.002], [7.796, 1.639, 6.27], [5.271, 0.405, 0.641], [10.637, 0.714, 10.284], [6.357, 9.805, 6.501], [1.039, 9.011, 1.317], [9.293, 7.42, 3.156], [10.698, 5.493, 6.999], [8.051, 1.339, 10.664], [4.446, 2.618, 3.187], [7.687, 4.953, 3.78], [4.116, 8.244, 0.553], [4.574, 9.936, 8.885], [9.342, 3.579, 1.596], [6.485, 8.778, 2.403], [8.172, 4.322, 6.557], [7.938, 6.08, 1.289], [2.723, 4.527, 8.047], [1.405, 6.468, 9.783], [5.295, 5.758, 2.657], [9.684, 8.188, 6.286], [7.362, 6.822, 7.165], [0.778, 3.66, 10.307], [9.066, 10.352, 1.414], [1.1, 10.632, 4.199], [3.202, 4.617, 0.757], [8.6, 10.027, 4.47], [6.765, 7.446, 4.648], [5.541, 6.159, 10.404], [2.757, 4.968, 4.766], [1.643, 3.293, 2.779], [8.962, 5.402, 9.681], [6.672, 3.703, 9.138], [2.127, 9.915, 9.702], [6.464, 3.527, 0.96], [2.674, 1.011, 1.127], [7.182, 9.262, 10.137], [5.475, 4.489, 5.086], [2.258, 1.51, 8.462], [3.166, 10.298, 6.37], [7.44, 1.898, 3.012], [10.22, 2.585, 7.615], [0.11, 10.625, 6.803], [0.188, 5.771, 1.67], [1.715, 7.997, 7.236], [2.754, 6.784, 2.5], [0.91, 8.056, 4.365], [10.079, 2.254, 4.824], [5.582, 0.178, 4.307]], "Sn": [[9.276, 5.365, 2.64], [7.432, 0.755, 4.611], [7.167, 5.079, 10.569], [4.228, 6.285, 1.057], [0.515, 2.134, 9.135], [6.54, 10.114, 8.441], [3.558, 0.38, 10.194], [6.961, 5.673, 5.578], [2.532, 9.144, 4.831], [9.051, 10.152, 10.218], [10.041, 3.864, 5.977], [0.904, 1.745, 3.871], [6.173, 2.112, 10.383], [8.826, 1.617, 1.628], [3.808, 3.329, 5.028]], "Zn": [[1.76, 6.117, 7.649], [1.245, 8.304, 10.307], [3.731, 2.932, 8.151], [8.887, 5.958, 7.89], [0.906, 0.063, 1.034], [3.26, 2.907, 1.556], [5.817, 9.188, 0.65], [2.858, 8.707, 1.904], [0.242, 7.756, 2.472], [10.579, 5.844, 10.519], [10.688, 6.796, 5.433], [3.042, 9.08, 8.07], [10.756, 8.865, 7.789], [4.877, 0.349, 6.191], [4.027, 6.294, 4.137], [9.369, 0.857, 7.076], [1.756, 0.752, 6.706], [8.379, 9.091, 2.686], [6.805, 2.838, 7.414], [0.414, 3.4, 1.306]]}}, "structure_relaxed_by_dft": {"cubic_cell_side_angstrom": 10.872, "positions_angstrom": {"Mg": [[10.476, 9.656, 5.113], [6.177, 3.855, 2.945], [5.456, 8.968, 4.127], [6.93, 6.873, 2.774], [4.547, 0.627, 2.608], [7.8, 8.475, 6.043], [2.349, 4.785, 9.946], [1.604, 5.273, 3.182]], "O": [[4.73, 2.308, 6.579], [4.056, 7.946, 5.103], [8.594, 10.461, 8.301], [2.168, 2.184, 5.384], [3.644, 9.842, 3.24], [10.815, 1.389, 2.114], [10.592, 5.114, 4.334], [6.268, 1.224, 8.6], [10.256, 8.679, 9.699], [4.193, 2.334, 10.014], [7.828, 1.656, 6.264], [5.297, 0.409, 0.656], [10.653, 0.734, 10.331], [6.393, 9.844, 6.521], [1.038, 9.038, 1.326], [9.32, 7.441, 3.17], [10.742, 5.504, 7.019], [8.078, 1.358, 10.712], [4.465, 2.616, 3.208], [7.708, 4.985, 3.785], [4.141, 8.263, 0.554], [4.58, 10.012, 8.892], [9.376, 3.583, 1.63], [6.504, 8.786, 2.415], [8.214, 4.328, 6.556], [7.98, 6.089, 1.303], [2.725, 4.545, 8.081], [1.393, 6.489, 9.823], [5.313, 5.76, 2.665], [9.714, 8.226, 6.297], [7.408, 6.832, 7.17], [0.77, 3.664, 10.336], [9.061, 10.387, 1.419], [1.096, 10.673, 4.219], [3.234, 4.619, 0.736], [8.629, 10.054, 4.482], [6.766, 7.463, 4.663], [5.59, 6.166, 10.469], [2.77, 4.973, 4.75], [1.64, 3.307, 2.772], [8.994, 5.426, 9.72], [6.723, 3.714, 9.176], [2.138, 9.967, 9.782], [6.505, 3.528, 0.975], [2.699, 1.025, 1.147], [7.2, 9.305, 10.171], [5.487, 4.507, 5.106], [2.248, 1.515, 8.483], [3.165, 10.337, 6.369], [7.464, 1.891, 3.029], [10.263, 2.594, 7.622], [0.102, 10.663, 6.82], [0.191, 5.792, 1.683], [1.7, 8.037, 7.294], [2.768, 6.799, 2.493], [0.907, 8.091, 4.386], [10.126, 2.271, 4.819], [5.6, 0.159, 4.317]], "Sn": [[9.315, 5.378, 2.658], [7.448, 0.74, 4.624], [7.21, 5.082, 10.621], [4.246, 6.298, 1.06], [0.504, 2.133, 9.159], [6.561, 10.149, 8.465], [3.585, 0.389, 10.247], [6.988, 5.681, 5.588], [2.536, 9.186, 4.826], [9.068, 10.201, 10.255], [10.091, 3.874, 5.983], [0.914, 1.749, 3.864], [6.204, 2.122, 10.417], [8.854, 1.62, 1.644], [3.824, 3.34, 5.051]], "Zn": [[1.743, 6.153, 7.709], [1.239, 8.334, 10.338], [3.727, 2.938, 8.177], [8.919, 5.934, 7.91], [0.927, 0.06, 1.016], [3.272, 2.927, 1.581], [5.842, 9.215, 0.66], [2.868, 8.731, 1.896], [0.24, 7.789, 2.49], [10.602, 5.864, 10.581], [10.723, 6.821, 5.459], [3.008, 9.174, 8.093], [10.761, 8.898, 7.821], [4.887, 0.346, 6.215], [4.047, 6.307, 4.148], [9.392, 0.863, 7.084], [1.749, 0.771, 6.708], [8.406, 9.112, 2.697], [6.849, 2.832, 7.449], [0.404, 3.38, 1.299]]}}, "run_times": ["melt and quench on the learned potential PET-MAD-S 1.6 (with VASP's single points, to correct its pressure), 6 runs (99 to 101 atoms): 2,469 to 6,830 s each on 16 vCPUs (AMD EPYC, Intel Xeon).", "r²SCAN+rVV10 relaxation in VASP, 6 runs (99 to 101 atoms): 627 to 1,370 s each on 16 vCPUs (AMD EPYC, Intel Xeon).", "r²SCAN response to a field in VASP, 4 runs (99 to 101 atoms): 1,120 to 2,633 s each on 16 vCPUs (AMD EPYC, Intel Xeon).", "r²SCAN+rVV10 force constants in VASP, 4 runs (99 to 101 atoms): 1,653 to 2,047 s each on 16 vCPUs (AMD EPYC, Intel Xeon).", "r²SCAN+rVV10 elastic constants in VASP, 6 runs (99 to 101 atoms): 2,330 to 4,689 s each on 16 vCPUs (AMD EPYC, Intel Xeon).", "HSE06 levels in VASP, 4 runs (99 to 101 atoms): 315 to 506 s each on 16 vCPUs (AMD EPYC).", "r²SCAN optical spectrum in VASP, 4 runs (99 to 101 atoms): 1,254 to 2,385 s each on 16 vCPUs (AMD EPYC, Intel Xeon)."]}